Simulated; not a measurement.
{"formula": "Y2Ni3GaGe4", "space_group": "P-4m2", "property": "electric field gradients and quadrupole couplings", "method": {"name": "r²SCAN", "program": "our DFT code", "known_error": "In our tests on 74 crystals, 83 quadrupole couplings of various elements lay typically 10% from the measured ones, and within 25% four times in five, though small ones can be far off."}, "notes": ["The gradients are for atoms at rest. Vzz is the tensor's principal value of largest size. A coupling is the size of eQVzz/h, for the isotope's tabulated quadrupole moment Q (Stone, IAEA, INDC(NDS)-0833, 2021). A site's number counts its element's sites in the structure's order."], "caution": "Some of these results are doubtful; see the notes after them.", "structure": {"cell": {"a": 4.016, "c": 10.121}, "sites": [["Y", "2g", 0, 0.5, 0.2597], ["Ni", "1a", 0, 0, 0], ["Ni", "2g", 0, 0.5, 0.624], ["Ga", "1b", 0.5, 0.5, 0], ["Ge", "1c", 0.5, 0.5, 0.5], ["Ge", "1d", 0, 0, 0.5], ["Ge", "2g", 0, 0.5, 0.8523]], "relaxed_in": "r²SCAN", "starting_structure": "a calculated one from the Alexandria database"}, "values": {"sites": {"Y": {"Vzz_1e21_V_per_m2": 4.27, "asymmetry": 0.29}, "Ni1": {"Vzz_1e21_V_per_m2": -0.92, "asymmetry": 0.0, "isotope": "61Ni", "quadrupole_coupling_size_MHz": 3.62, "highest_NQR_line_MHz": 1.81}, "Ni2": {"Vzz_1e21_V_per_m2": -1.31, "asymmetry": 0.64, "isotope": "61Ni", "quadrupole_coupling_size_MHz": 5.12, "highest_NQR_line_MHz": 2.73}, "Ga": {"Vzz_1e21_V_per_m2": -2.86, "asymmetry": 0.0, "Vzz_axis": "along c", "isotope": "69Ga", "quadrupole_coupling_size_MHz": 11.8, "highest_NQR_line_MHz": 5.91}, "Ge1": {"Vzz_1e21_V_per_m2": -9.02, "asymmetry": 0.0, "isotope": "73Ge", "quadrupole_coupling_size_MHz": 42.8, "highest_NQR_line_MHz": 7.13}, "Ge2": {"Vzz_1e21_V_per_m2": -9.67, "asymmetry": 0.0, "isotope": "73Ge", "quadrupole_coupling_size_MHz": 45.8, "highest_NQR_line_MHz": 7.64}, "Ge3": {"Vzz_1e21_V_per_m2": 5.05, "asymmetry": 0.01, "isotope": "73Ge", "quadrupole_coupling_size_MHz": 24.0, "highest_NQR_line_MHz": 3.99}}}, "ground_state": {"method": "r²SCAN", "program": "our DFT code", "energy_above_hull_meV_per_atom": 29, "magnetic_order": "none"}, "notes_on_the_results": {"notes": ["By Löwdin's projections, Ga's p orbital along the axis of Vzz holds 0.79 electrons, and the two across it 0.77 each on average. These counts move charge from anions to cations, so they compare only between sites with like neighbours, and to about 0.03 electron. In our tests an imbalance of under 0.2 electron followed the gradient poorly.", "The gradient at Ni1 and Ni2 is less sure than the known error says. In our repeats of gradients over 0.3 × 10²¹ V/m² that passed our other checks, our DFT code's and VASP's sizes differed by over a quarter at 17 of 48 sites of Ni and 12 of 44 of Ir, against 4% of all others.", "At Y, Ni1, Ni2, Ge1, Ge2 and Ge3, a coarser mesh of k-points may change the gradient by up to a quarter, or by 0.04 × 10²¹ V/m² where it is small."]}, "run_times": {"this_property": ["Our DFT code, r²SCAN single point with electric field gradients (10 atoms, 2,400 k-points): 38 s on 16 vCPUs (AMD EPYC).", "Our DFT code, r²SCAN single point with electric field gradients (10 atoms, 1,152 k-points): 73 s on 4 vCPUs (AMD EPYC).", "Our DFT code, r²SCAN single point (10 atoms, 576 k-points): 57 s on 4 vCPUs (AMD EPYC).", "Together these used 19 vCPU-minutes."]}}